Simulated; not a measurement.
{"material": "CoGa₃ on InP(001)", "family": "metallic compounds on III–V and II–VI semiconductors", "design": {"semiconductor": "InP", "face": "(001)", "contact": "CoGa3"}, "name": "CoGa₃ on InP(001)", "semiconductor": "InP", "semiconductor_face": "(001)", "contact": "CoGa3", "contact_structure": "relaxed from COD 1536084", "contact_space_group": "P4_2/mnm", "spin": "none, so any magnetic order is left out", "terminating_element": null, "segregated_element": null, "method": "Periodic cells of alternating semiconductor and contact, each with two interfaces and its own orientation of the contact, which takes the strain. The learned potential PET-MAD chose each cell's endings and arrangement. Our DFT code then relaxed all but the semiconductor's middle in r²SCAN (PAW, 480 eV). A barrier joins r²SCAN's Fermi level to the bulk's HSE06 band edges through the electrostatic potential in that middle, with spin–orbit coupling in the valence edge. It and the interface energy are means of the cell's two interfaces. The interface energy is against the bulk semiconductor and the strained contact, whose strain energy is the learned potential's, at the chemical potentials given, and against the pure element for any added atoms. A relaxation has settled once its forces are under 0.12 eV/Å and the next step promises under 0.03 eV, or once they are under 0.35 eV/Å and two steps have gained under 0.03 eV.", "check_against_measurements": {"summary": "This method failed its comparison with measurements on such contacts. Against 47 published barriers of cleanly laid contacts on III–V crystals, nearly all pure metals and two on an antimony-covered face, it was 0.30 eV off (root mean square), and 0.19 eV too low on average. The difference between two contacts on one crystal was 0.22 eV off, which is worse than the 0.17 eV of predicting none, though the difference between two semiconductors under one metal did beat that. These compounds, the ordered alloys and interface energies are unchecked. So these values are this method's, and aren't known to be a real contact's.", "properties": {}}, "notes": ["every interface is clean and at 0 K; the search lets the outer 3 to 4 Å of each crystal mix, which for a reactive metal can take up most or all of the contact, as that may be only 11 Å thick", "the search is short and can miss the lowest arrangement, and the barriers have no image lowering or band bending", "the k-mesh is shifted to leave out the zone's centre, so states at a band's very edge aren't sampled; a negative barrier means that the Fermi level lies in the band, and its size is rough", "VASP supplied the band edges' small steps from the k-mesh to the true extrema, and the spin–orbit shift"], "caution": "Some of these results are doubtful; see the notes after them.", "electron_barrier_eV": 0.19, "hole_barrier_eV": 1.15, "hse06_band_gap_eV": 1.34, "interface_energy_J_per_m2": 0.81, "values_are": "means over the cells", "cells_without_a_result": 0, "barrier_standard_error_eV": 0.08, "barrier_standard_error_is": "from the 0.14 eV by which such a contact's cells usually scatter", "chemical_potentials_against_the_elements_eV": {"In": -0.38, "P": -0.38, "Co": -0.39, "Ga": -0.13}, "cells": [{"contact_face": "(001)", "contact_strains_percent": [-4.5, -4.5], "area_angstrom2": 69.7, "formula": "Co26Ga65In32P37", "electron_barrier_eV": 0.12, "hole_barrier_eV": 1.22, "interface_energy_J_per_m2": 0.77, "rough_electron_barriers_at_the_semiconductors_upper_and_lower_faces_from_the_field_in_its_middle_eV": [0.0, 0.24], "k_mesh": [4, 4, 1], "largest_force_eV_per_angstrom": 0.125, "relaxation_settled": true, "thickest_mixed_layer_angstrom": 1.5, "contact_atoms": 91, "contact_atoms_over_3.6_angstrom_from_the_semiconductors": 59, "structure_from_the_learned_potential": {"lattice_angstrom": [[8.349, 0.0, 0.0], [0.0, 8.349, 0.0], [0.622, 0.247, 44.268]], "species": ["Ga", "Ga", "Ga", "Ga", "Ga", "Ga", "Ga", "Ga", "Co", "Co", "Co", "Co", "Ga", "Ga", "P", "P", "Ga", "Co", "Ga", "Ga", "P", "P", "In", "In", "In", "In", "P", "P", "P", "P", "In", "In", "In", "In", "P", "P", "P", "P", "In", "In", "In", "In", "P", "P", "P", "P", "In", "In", "In", "In", "P", "P", "P", "P", "In", "In", "In", "In", "P", "P", "P", "P", "In", "In", "In", "In", "P", "P", "P", "P", "In", "In", "In", "In", "P", "P", "P", "P", "In", "In", "In", "In", "P", "P", "P", "P", "Co", "Ga", "Ga", "P", "Ga", "Co", "Ga", "Co", "Co", "Co", "Ga", "Ga", "Ga", "Ga", "Ga", "Ga", "Ga", "Ga", "Ga", "Ga", "Co", "Co", "Ga", "Ga", "Co", "Co", "Ga", "Ga", "Ga", "Ga", "Ga", "Ga", "Ga", "Ga", "Co", "Co", "Ga", "Ga", "Ga", "Ga", "Co", "Co", "Ga", "Ga", "Ga", "Ga", "Ga", "Ga", "Ga", "Ga", "Ga", "Ga", "Co", "Co", "Ga", "Ga", "Co", "Co", "Ga", "Ga", "Ga", "Ga", "Ga", "Ga", "Ga", "Ga", "Co", "Co", "Ga", "Ga", "Ga", "Ga", "Co", "Co"], "cartesian_positions_angstrom": [[4.124, 0.455, -15.684], [8.26, 4.799, -15.48], [8.274, 7.423, -15.39], [4.13, 3.084, -15.334], [5.409, 6.1, -15.291], [6.947, 2.004, -15.27], [2.652, 6.104, -15.202], [1.412, 1.891, -15.148], [8.174, 0.76, -13.757], [4.055, 7.342, -13.758], [4.022, 4.775, -13.663], [0.022, 3.375, -13.657], [6.24, 4.174, -13.38], [6.254, 7.985, -13.35], [3.702, 1.044, -13.371], [2.069, 4.002, -13.203], [1.684, 7.742, -13.106], [1.813, 1.924, -12.693], [0.115, 5.657, -12.412], [4.155, 2.91, -12.029], [8.058, 1.96, -11.983], [4.238, 6.174, -11.958], [6.41, 6.212, -10.518], [2.112, 6.217, -10.449], [6.085, 2.148, -10.285], [2.033, 2.047, -10.206], [6.25, 8.306, -8.959], [2.08, 8.26, -8.847], [2.074, 4.19, -8.835], [6.308, 4.238, -8.838], [4.192, 4.181, -7.384], [4.192, 8.309, -7.398], [0.008, 4.199, -7.335], [-0.037, 8.357, -7.411], [4.178, 6.25, -5.898], [4.182, 2.069, -5.936], [-0.005, 6.293, -5.898], [-0.0, 2.082, -5.916], [6.262, 2.087, -4.428], [6.262, 6.262, -4.428], [2.087, 2.087, -4.428], [2.087, 6.262, -4.428], [6.262, 4.174, -2.952], [6.262, 0.0, -2.952], [2.087, 4.174, -2.952], [2.087, 0.0, -2.952], [0.0, 8.349, -1.476], [0.0, 4.174, -1.476], [4.174, 8.349, -1.476], [4.174, 4.174, -1.476], [0.0, 2.087, 0.0], [0.0, 6.262, 0.0], [4.174, 2.087, 0.0], [4.174, 6.262, 0.0], [2.087, 6.262, 1.476], [2.087, 2.087, 1.476], [6.262, 6.262, 1.476], [6.262, 2.087, 1.476], [2.087, 0.0, 2.952], [2.087, 4.174, 2.952], [6.262, 0.0, 2.952], [6.262, 4.174, 2.952], [4.174, 4.174, 4.428], [4.174, 8.349, 4.428], [0.0, 4.174, 4.428], [0.0, 0.0, 4.428], [4.154, 6.269, 5.915], [4.19, 2.082, 5.917], [0.017, 6.266, 5.911], [-0.012, 2.077, 5.923], [6.26, 2.081, 7.414], [6.261, 6.271, 7.335], [2.094, 2.061, 7.359], [2.082, 6.291, 7.413], [2.068, 4.148, 8.82], [6.238, 4.218, 8.84], [6.269, 8.304, 8.884], [2.14, 0.029, 8.935], [8.338, 4.246, 10.27], [4.136, 4.125, 10.309], [0.008, 0.026, 10.364], [4.239, 8.278, 10.458], [4.487, 2.093, 11.882], [0.318, 6.328, 11.978], [7.79, 2.148, 12.001], [3.957, 6.086, 12.11], [0.082, 4.173, 12.857], [6.002, 4.94, 13.166], [2.609, 4.19, 13.147], [1.127, 2.225, 13.42], [2.835, 8.318, 13.389], [6.051, 2.319, 13.461], [6.759, 0.103, 13.508], [1.903, 6.3, 13.499], [3.365, 2.135, 13.749], [7.692, 6.435, 13.852], [4.712, 3.592, 15.16], [0.504, 4.912, 15.21], [4.743, 0.861, 15.227], [0.608, 7.717, 15.275], [7.736, 2.256, 15.294], [3.381, 6.33, 15.408], [6.091, 6.363, 15.525], [2.063, 2.162, 15.756], [6.778, 4.179, 17.037], [2.592, -0.054, 17.098], [0.558, 0.886, 17.118], [4.721, 5.06, 17.063], [6.789, 0.197, 17.02], [2.565, 4.419, 17.049], [0.546, 3.467, 17.125], [4.739, 7.655, 17.047], [7.597, 2.177, 18.73], [3.463, 6.347, 18.736], [1.878, 2.186, 18.709], [6.066, 6.362, 18.642], [0.529, 7.655, 18.852], [4.702, 3.477, 18.81], [0.536, 5.033, 18.867], [4.713, 0.874, 18.816], [6.005, 2.178, 20.466], [1.845, 6.35, 20.468], [6.777, 0.082, 20.451], [2.649, 4.267, 20.464], [6.762, 4.281, 20.442], [2.64, 0.09, 20.445], [3.446, 2.178, 20.461], [7.606, 6.353, 20.449], [0.541, 5.033, 22.053], [4.721, 0.863, 22.076], [0.547, 7.665, 22.051], [4.726, 3.481, 22.086], [7.592, 2.183, 22.203], [3.416, 6.357, 22.219], [1.866, 2.176, 22.215], [6.031, 6.352, 22.211], [6.813, 4.277, 23.834], [2.633, 0.082, 23.829], [0.55, 0.887, 23.804], [4.724, 5.072, 23.825], [6.815, 0.084, 23.82], [2.633, 4.277, 23.829], [0.55, 3.47, 23.818], [4.725, 7.643, 23.836], [7.592, 2.187, 25.42], [3.414, 6.356, 25.457], [1.853, 2.182, 25.431], [6.024, 6.364, 25.456], [0.555, 7.642, 25.554], [4.717, 3.513, 25.598], [0.551, 5.029, 25.593], [4.727, 0.892, 25.559], [6.038, 2.185, 27.176], [1.831, 6.342, 27.193], [6.913, 0.131, 27.2], [2.652, 4.261, 27.29], [6.764, 4.289, 27.232], [2.553, 0.117, 27.219], [3.432, 2.179, 27.169], [7.606, 6.357, 27.197]]}, "structure_relaxed_in_r2scan": {"lattice_angstrom": [[8.349, 0.0, 0.0], [0.0, 8.349, 0.0], [0.642, 0.261, 44.229]], "species": ["Ga", "Ga", "Ga", "Ga", "Ga", "Ga", "Ga", "Ga", "Co", "Co", "Co", "Co", "Ga", "Ga", "P", "P", "Ga", "Co", "Ga", "Ga", "P", "P", "In", "In", "In", "In", "P", "P", "P", "P", "In", "In", "In", "In", "P", "P", "P", "P", "In", "In", "In", "In", "P", "P", "P", "P", "In", "In", "In", "In", "P", "P", "P", "P", "In", "In", "In", "In", "P", "P", "P", "P", "In", "In", "In", "In", "P", "P", "P", "P", "In", "In", "In", "In", "P", "P", "P", "P", "In", "In", "In", "In", "P", "P", "P", "P", "Co", "Ga", "Ga", "P", "Ga", "Co", "Ga", "Co", "Co", "Co", "Ga", "Ga", "Ga", "Ga", "Ga", "Ga", "Ga", "Ga", "Ga", "Ga", "Co", "Co", "Ga", "Ga", "Co", "Co", "Ga", "Ga", "Ga", "Ga", "Ga", "Ga", "Ga", "Ga", "Co", "Co", "Ga", "Ga", "Ga", "Ga", "Co", "Co", "Ga", "Ga", "Ga", "Ga", "Ga", "Ga", "Ga", "Ga", "Ga", "Ga", "Co", "Co", "Ga", "Ga", "Co", "Co", "Ga", "Ga", "Ga", "Ga", "Ga", "Ga", "Ga", "Ga", "Co", "Co", "Ga", "Ga", "Ga", "Ga", "Co", "Co"], "cartesian_positions_angstrom": [[4.102, 0.388, -15.734], [8.256, 4.779, -15.482], [8.28, 7.351, -15.304], [4.141, 3.002, -15.262], [5.44, 6.097, -15.235], [6.938, 2.029, -15.214], [2.626, 6.122, -15.162], [1.401, 1.91, -15.128], [8.202, 0.747, -13.751], [4.07, 7.352, -13.786], [4.014, 4.763, -13.629], [0.03, 3.425, -13.632], [6.216, 4.123, -13.333], [6.212, 8.129, -13.376], [3.78, 1.116, -13.43], [2.087, 3.965, -13.23], [1.754, 7.817, -13.15], [1.837, 1.918, -12.692], [0.122, 5.702, -12.497], [4.148, 2.856, -11.932], [8.07, 1.97, -11.982], [4.258, 6.211, -11.953], [6.475, 6.231, -10.573], [2.106, 6.203, -10.487], [6.123, 2.159, -10.241], [2.014, 2.043, -10.194], [6.262, 8.297, -8.96], [2.067, 8.24, -8.859], [2.054, 4.202, -8.838], [6.312, 4.279, -8.849], [4.19, 4.19, -7.407], [4.192, 8.3, -7.418], [-0.002, 4.209, -7.333], [-0.036, 8.356, -7.409], [4.177, 6.25, -5.895], [4.18, 2.07, -5.943], [-0.005, 6.299, -5.881], [-0.003, 2.086, -5.909], [6.262, 2.087, -4.428], [6.262, 6.262, -4.428], [2.087, 2.087, -4.428], [2.087, 6.262, -4.428], [6.262, 4.174, -2.952], [6.262, 0.0, -2.952], [2.087, 4.174, -2.952], [2.087, 0.0, -2.952], [0.0, 8.349, -1.476], [0.0, 4.174, -1.476], [4.174, 8.349, -1.476], [4.174, 4.174, -1.476], [0.0, 2.087, 0.0], [0.0, 6.262, 0.0], [4.174, 2.087, 0.0], [4.174, 6.262, 0.0], [2.087, 6.262, 1.476], [2.087, 2.087, 1.476], [6.262, 6.262, 1.476], [6.262, 2.087, 1.476], [2.087, 0.0, 2.952], [2.087, 4.174, 2.952], [6.262, 0.0, 2.952], [6.262, 4.174, 2.952], [4.174, 4.174, 4.428], [4.174, 8.349, 4.428], [0.0, 4.174, 4.428], [0.0, 0.0, 4.428], [4.141, 6.268, 5.912], [4.176, 2.083, 5.91], [0.009, 6.266, 5.909], [-0.028, 2.076, 5.917], [6.243, 2.083, 7.425], [6.251, 6.268, 7.344], [2.077, 2.039, 7.365], [2.071, 6.292, 7.435], [2.03, 4.13, 8.818], [6.206, 4.214, 8.859], [6.254, 8.31, 8.882], [2.11, 0.024, 8.963], [8.31, 4.272, 10.287], [4.086, 4.105, 10.314], [-0.032, 0.016, 10.401], [4.232, 8.237, 10.461], [4.482, 2.067, 11.899], [0.333, 6.3, 11.944], [7.768, 2.214, 11.976], [3.946, 6.062, 12.042], [0.072, 4.138, 12.905], [5.988, 4.994, 13.164], [2.588, 4.208, 13.302], [1.118, 2.212, 13.461], [2.79, 8.363, 13.475], [6.063, 2.332, 13.43], [6.775, 0.104, 13.479], [1.938, 6.333, 13.431], [3.379, 2.153, 13.787], [7.714, 6.434, 13.831], [4.73, 3.672, 15.134], [0.519, 4.934, 15.209], [4.76, 0.855, 15.228], [0.617, 7.734, 15.247], [7.752, 2.25, 15.291], [3.43, 6.313, 15.375], [6.051, 6.358, 15.469], [2.114, 2.17, 15.809], [6.817, 4.221, 17.002], [2.583, -0.118, 17.065], [0.578, 0.879, 17.133], [4.749, 5.041, 17.114], [6.831, 0.151, 16.976], [2.555, 4.487, 17.024], [0.563, 3.462, 17.133], [4.762, 7.673, 17.058], [7.589, 2.17, 18.712], [3.479, 6.343, 18.74], [1.903, 2.182, 18.712], [6.108, 6.362, 18.624], [0.555, 7.676, 18.882], [4.714, 3.465, 18.808], [0.562, 5.004, 18.894], [4.733, 0.871, 18.806], [6.032, 2.172, 20.453], [1.869, 6.348, 20.467], [6.764, 0.064, 20.454], [2.677, 4.262, 20.473], [6.766, 4.278, 20.448], [2.694, 0.074, 20.46], [3.452, 2.17, 20.448], [7.613, 6.347, 20.44], [0.557, 5.028, 22.053], [4.74, 0.88, 22.087], [0.562, 7.653, 22.048], [4.742, 3.46, 22.099], [7.608, 2.183, 22.188], [3.431, 6.35, 22.221], [1.879, 2.179, 22.199], [6.039, 6.348, 22.202], [6.83, 4.284, 23.827], [2.651, 0.086, 23.811], [0.566, 0.872, 23.78], [4.738, 5.06, 23.819], [6.833, 0.076, 23.8], [2.648, 4.277, 23.824], [0.563, 3.475, 23.816], [4.739, 7.652, 23.834], [7.588, 2.17, 25.387], [3.443, 6.358, 25.46], [1.861, 2.178, 25.416], [6.047, 6.372, 25.447], [0.564, 7.649, 25.543], [4.727, 3.548, 25.609], [0.572, 5.011, 25.6], [4.744, 0.886, 25.546], [6.052, 2.189, 27.152], [1.857, 6.344, 27.172], [6.996, 0.164, 27.252], [2.693, 4.271, 27.321], [6.777, 4.289, 27.249], [2.505, 0.147, 27.232], [3.437, 2.183, 27.14], [7.609, 6.358, 27.189]]}}, {"contact_face": "(110)", "contact_strains_percent": [-2.2, -4.5], "area_angstrom2": 104.6, "formula": "Co28Ga87In48P55", "electron_barrier_eV": 0.22, "hole_barrier_eV": 1.11, "interface_energy_J_per_m2": 0.83, "k_mesh": [4, 2, 1], "largest_force_eV_per_angstrom": 0.116, "relaxation_settled": true, "thickest_mixed_layer_angstrom": 0.0, "contact_atoms": 115, "contact_atoms_over_3.6_angstrom_from_the_semiconductors": 85, "structure_from_the_learned_potential": {"lattice_angstrom": [[8.349, 0.0, 0.0], [0.0, 12.523, 0.0], [2.088, 1.668, 42.071]], "species": ["Ga", "Ga", "Co", "Ga", "Ga", "Ga", "Ga", "Ga", "Ga", "Co", "Co", "Co", "Ga", "Ga", "Co", "Co", "Ga", "Ga", "Ga", "Ga", "Ga", "Ga", "Ga", "Ga", "Ga", "Ga", "Ga", "Co", "Co", "Ga", "Ga", "Ga", "P", "P", "P", "P", "P", "P", "P", "In", "In", "In", "In", "In", "In", "P", "P", "P", "P", "P", "P", "In", "In", "In", "In", "In", "In", "P", "P", "P", "P", "P", "P", "In", "In", "In", "In", "In", "In", "P", "P", "P", "P", "P", "P", "In", "In", "In", "In", "In", "In", "P", "P", "P", "P", "P", "P", "In", "In", "In", "In", "In", "In", "P", "P", "P", "P", "P", "P", "In", "In", "In", "In", "In", "In", "P", "P", "P", "P", "P", "P", "In", "In", "In", "In", "In", "In", "P", "P", "P", "P", "P", "P", "In", "In", "In", "In", "In", "In", "P", "P", "P", "P", "P", "P", "Ga", "Ga", "Co", "Ga", "Co", "Ga", "Ga", "Ga", "Ga", "Ga", "Ga", "Ga", "Ga", "Ga", "Ga", "Ga", "Ga", "Co", "Co", "Co", "Co", "Co", "Co", "Ga", "Ga", "Ga", "Ga", "Ga", "Ga", "Ga", "Ga", "Ga", "Ga", "Ga", "Ga", "Co", "Co", "Ga", "Ga", "Ga", "Ga", "Ga", "Ga", "Ga", "Ga", "Co", "Co", "Ga", "Ga", "Ga", "Ga", "Co", "Co", "Ga", "Ga", "Ga", "Ga", "Ga", "Ga", "Co", "Co", "Ga", "Ga", "Ga", "Ga", "Ga", "Ga", "Co", "Co", "Ga", "Ga", "Ga", "Ga", "Ga", "Ga", "Ga", "Ga", "Co", "Co", "Ga", "Ga", "Ga", "Ga"], "cartesian_positions_angstrom": [[2.812, 12.452, -16.882], [2.876, 2.84, -16.723], [7.086, 10.722, -16.929], [5.492, 6.149, -16.644], [2.849, 9.095, -16.646], [5.507, 2.77, -16.65], [2.833, 6.145, -16.618], [5.464, 12.276, -16.648], [5.492, 9.15, -16.571], [1.3, 10.757, -16.813], [7.047, 4.48, -16.728], [1.276, 4.48, -16.73], [8.14, 12.304, -15.566], [8.271, 2.791, -15.52], [4.134, 1.235, -15.397], [4.163, 7.624, -15.293], [8.358, 6.156, -15.356], [8.224, 9.42, -15.276], [2.198, 11.261, -14.626], [2.059, 7.75, -14.326], [2.084, 1.594, -14.353], [6.261, 7.632, -14.315], [6.404, 4.436, -14.364], [1.892, 4.408, -14.353], [6.128, 1.196, -14.252], [4.138, 5.669, -13.792], [4.18, 3.107, -13.764], [8.299, 1.236, -13.732], [8.335, 7.876, -13.469], [4.027, 12.429, -13.21], [4.19, 8.548, -13.036], [0.112, 11.745, -12.835], [8.317, 4.429, -12.806], [0.036, 9.635, -11.982], [4.311, 10.514, -11.843], [8.293, 2.407, -11.886], [8.335, 6.389, -11.815], [4.084, 1.861, -11.761], [4.164, 6.611, -11.656], [2.089, 10.332, -10.442], [6.412, 10.319, -10.375], [6.233, 2.115, -10.364], [1.99, 2.154, -10.332], [2.044, 6.303, -10.272], [6.281, 6.289, -10.272], [2.043, 12.482, -8.981], [6.323, 12.482, -8.959], [6.224, 4.173, -8.846], [2.081, 4.201, -8.825], [2.108, 8.378, -8.794], [6.277, 8.349, -8.772], [4.176, 12.499, -7.492], [4.16, 4.172, -7.35], [4.184, 8.36, -7.33], [0.011, 12.515, -7.407], [-0.026, 4.175, -7.372], [0.02, 8.37, -7.33], [4.173, 2.042, -5.942], [4.174, 6.259, -5.889], [4.175, 10.472, -5.916], [0.002, 2.074, -5.92], [0.001, 6.258, -5.899], [0.002, 10.462, -5.891], [6.262, 10.436, -4.428], [6.262, 2.087, -4.428], [6.262, 6.262, -4.428], [2.087, 10.436, -4.428], [2.087, 2.087, -4.428], [2.087, 6.262, -4.428], [6.262, 0.0, -2.952], [6.262, 4.174, -2.952], [6.262, 8.349, -2.952], [2.087, 0.0, -2.952], [2.087, 4.174, -2.952], [2.087, 8.349, -2.952], [0.0, 8.349, -1.476], [0.0, 12.524, -1.476], [0.0, 4.174, -1.476], [4.174, 8.349, -1.476], [4.174, 12.524, -1.476], [4.174, 4.174, -1.476], [0.0, 10.436, 0.0], [0.0, 2.087, 0.0], [0.0, 6.262, 0.0], [4.174, 10.436, 0.0], [4.174, 2.087, 0.0], [4.174, 6.262, 0.0], [2.087, 6.262, 1.476], [2.087, 10.436, 1.476], [2.087, 2.087, 1.476], [6.262, 6.262, 1.476], [6.262, 10.436, 1.476], [6.262, 2.087, 1.476], [2.087, 8.349, 2.952], [2.087, 0.0, 2.952], [2.087, 4.174, 2.952], [6.262, 8.349, 2.952], [6.262, 0.0, 2.952], [6.262, 4.174, 2.952], [4.174, 4.174, 4.428], [4.174, 8.349, 4.428], [4.174, 12.524, 4.428], [0.0, 4.174, 4.428], [0.0, 8.349, 4.428], [0.0, 0.0, 4.428], [4.17, 6.269, 5.886], [4.198, 10.436, 5.929], [4.176, 2.078, 5.915], [0.004, 6.269, 5.886], [-0.024, 10.436, 5.929], [-0.003, 2.078, 5.915], [6.26, 2.007, 7.386], [6.261, 6.328, 7.337], [6.261, 10.432, 7.455], [2.085, 2.114, 7.383], [2.086, 6.281, 7.35], [2.086, 10.413, 7.369], [6.259, 4.183, 8.716], [2.085, 12.521, 8.821], [2.087, 8.328, 8.859], [2.085, 4.225, 8.841], [6.262, 8.329, 8.93], [6.26, 12.505, 9.007], [8.263, 4.226, 10.229], [4.255, 4.223, 10.228], [4.142, 8.32, 10.382], [0.031, 8.318, 10.384], [4.08, 12.51, 10.406], [0.088, 12.51, 10.406], [3.951, 2.203, 11.761], [0.211, 2.205, 11.763], [8.362, 6.216, 11.893], [0.235, 10.379, 11.894], [3.938, 10.38, 11.897], [4.149, 6.216, 11.89], [2.081, 5.208, 12.368], [6.254, 2.267, 12.73], [2.086, 9.599, 13.174], [6.25, 10.65, 13.139], [2.084, 2.903, 13.159], [8.338, 9.106, 14.025], [4.175, 9.09, 14.03], [0.039, 2.927, 14.194], [4.126, 2.936, 14.195], [7.507, 6.424, 14.205], [4.995, 6.403, 14.203], [4.9, 0.188, 14.426], [7.604, 0.176, 14.422], [2.078, 7.579, 14.726], [2.084, 1.104, 14.75], [2.079, 4.586, 14.925], [2.087, 10.905, 15.009], [6.26, 9.063, 15.016], [6.256, 2.671, 15.066], [0.782, 6.137, 16.272], [3.386, 6.135, 16.27], [0.778, 12.37, 16.407], [3.392, 12.37, 16.416], [4.949, 4.447, 16.198], [7.591, 10.649, 16.274], [4.926, 10.652, 16.272], [7.563, 4.451, 16.189], [7.619, 7.805, 16.51], [4.887, 7.812, 16.502], [4.896, 1.542, 16.646], [7.619, 1.543, 16.642], [2.083, 10.844, 17.728], [2.086, 4.61, 17.641], [2.084, 1.476, 17.643], [2.084, 7.725, 17.598], [6.259, 3.1, 17.755], [6.258, 9.286, 17.758], [4.18, 3.137, 18.65], [4.173, 9.319, 18.645], [4.155, 12.346, 18.644], [4.153, 6.127, 18.574], [8.338, 3.146, 18.645], [8.341, 9.315, 18.649], [8.351, 12.346, 18.628], [8.374, 6.128, 18.584], [2.084, 3.04, 19.45], [2.083, 9.247, 19.48], [6.255, 10.837, 19.542], [6.26, 4.66, 19.514], [6.256, 1.446, 19.499], [6.259, 7.702, 19.526], [7.558, 12.416, 20.822], [7.561, 6.172, 20.857], [3.393, 1.545, 20.81], [3.393, 7.796, 20.848], [0.771, 1.555, 20.8], [0.776, 7.798, 20.862], [3.384, 10.754, 20.886], [3.375, 4.548, 20.845], [4.964, 12.414, 20.846], [4.964, 6.172, 20.853], [0.777, 10.745, 20.874], [0.777, 4.526, 20.868], [6.268, 10.822, 22.184], [6.274, 4.625, 22.197], [6.272, 1.451, 22.168], [6.265, 7.726, 22.213], [2.09, 3.041, 22.166], [2.088, 9.257, 22.221], [8.374, 2.997, 23.118], [8.358, 9.312, 23.167], [8.314, 12.397, 23.033], [8.301, 6.168, 23.13], [4.188, 3.063, 23.032], [4.175, 9.267, 23.141], [4.252, 12.375, 23.088], [4.209, 6.183, 23.122], [6.277, 3.031, 23.941], [6.262, 9.289, 24.024], [2.122, 10.832, 23.981], [2.088, 4.646, 23.924], [2.123, 1.405, 23.855], [2.078, 7.687, 24.002]]}, "structure_relaxed_in_r2scan": {"lattice_angstrom": [[8.349, 0.0, 0.0], [0.0, 12.523, 0.0], [2.083, 1.664, 42.12]], "species": ["Ga", "Ga", "Co", "Ga", "Ga", "Ga", "Ga", "Ga", "Ga", "Co", "Co", "Co", "Ga", "Ga", "Co", "Co", "Ga", "Ga", "Ga", "Ga", "Ga", "Ga", "Ga", "Ga", "Ga", "Ga", "Ga", "Co", "Co", "Ga", "Ga", "Ga", "P", "P", "P", "P", "P", "P", "P", "In", "In", "In", "In", "In", "In", "P", "P", "P", "P", "P", "P", "In", "In", "In", "In", "In", "In", "P", "P", "P", "P", "P", "P", "In", "In", "In", "In", "In", "In", "P", "P", "P", "P", "P", "P", "In", "In", "In", "In", "In", "In", "P", "P", "P", "P", "P", "P", "In", "In", "In", "In", "In", "In", "P", "P", "P", "P", "P", "P", "In", "In", "In", "In", "In", "In", "P", "P", "P", "P", "P", "P", "In", "In", "In", "In", "In", "In", "P", "P", "P", "P", "P", "P", "In", "In", "In", "In", "In", "In", "P", "P", "P", "P", "P", "P", "Ga", "Ga", "Co", "Ga", "Co", "Ga", "Ga", "Ga", "Ga", "Ga", "Ga", "Ga", "Ga", "Ga", "Ga", "Ga", "Ga", "Co", "Co", "Co", "Co", "Co", "Co", "Ga", "Ga", "Ga", "Ga", "Ga", "Ga", "Ga", "Ga", "Ga", "Ga", "Ga", "Ga", "Co", "Co", "Ga", "Ga", "Ga", "Ga", "Ga", "Ga", "Ga", "Ga", "Co", "Co", "Ga", "Ga", "Ga", "Ga", "Co", "Co", "Ga", "Ga", "Ga", "Ga", "Ga", "Ga", "Co", "Co", "Ga", "Ga", "Ga", "Ga", "Ga", "Ga", "Co", "Co", "Ga", "Ga", "Ga", "Ga", "Ga", "Ga", "Ga", "Ga", "Co", "Co", "Ga", "Ga", "Ga", "Ga"], "cartesian_positions_angstrom": [[2.792, 12.466, -16.835], [2.852, 2.811, -16.759], [7.085, 10.723, -16.957], [5.531, 6.185, -16.662], [2.824, 9.059, -16.682], [5.527, 2.758, -16.681], [2.799, 6.176, -16.62], [5.477, 12.28, -16.628], [5.509, 9.15, -16.546], [1.302, 10.749, -16.837], [7.043, 4.48, -16.765], [1.283, 4.471, -16.762], [8.151, 12.296, -15.557], [8.253, 2.743, -15.573], [4.15, 1.255, -15.404], [4.165, 7.624, -15.336], [8.377, 6.242, -15.448], [8.177, 9.408, -15.294], [2.18, 11.064, -14.624], [2.064, 7.804, -14.315], [2.061, 1.574, -14.384], [6.248, 7.628, -14.274], [6.444, 4.49, -14.388], [1.861, 4.41, -14.376], [6.133, 1.209, -14.237], [4.143, 5.683, -13.848], [4.172, 3.113, -13.807], [8.29, 1.257, -13.697], [8.334, 7.89, -13.446], [3.957, 12.413, -13.27], [4.189, 8.56, -13.039], [0.119, 11.765, -12.853], [8.321, 4.412, -12.775], [0.045, 9.664, -11.976], [4.31, 10.531, -11.846], [8.293, 2.391, -11.862], [8.34, 6.392, -11.81], [4.092, 1.866, -11.784], [4.158, 6.598, -11.674], [2.098, 10.319, -10.447], [6.411, 10.319, -10.382], [6.224, 2.109, -10.35], [2.007, 2.146, -10.327], [2.045, 6.298, -10.274], [6.28, 6.288, -10.28], [2.04, 12.473, -8.974], [6.328, 12.478, -8.947], [6.224, 4.175, -8.837], [2.082, 4.196, -8.817], [2.113, 8.369, -8.792], [6.276, 8.344, -8.775], [4.176, 12.499, -7.499], [4.162, 4.166, -7.344], [4.188, 8.357, -7.327], [0.015, 12.518, -7.403], [-0.024, 4.173, -7.375], [0.02, 8.368, -7.338], [4.173, 2.038, -5.932], [4.174, 6.256, -5.878], [4.175, 10.473, -5.908], [0.001, 2.079, -5.91], [0.001, 6.259, -5.893], [0.002, 10.459, -5.886], [6.262, 10.436, -4.428], [6.262, 2.087, -4.428], [6.262, 6.262, -4.428], [2.087, 10.436, -4.428], [2.087, 2.087, -4.428], [2.087, 6.262, -4.428], [6.262, 0.0, -2.952], [6.262, 4.174, -2.952], [6.262, 8.349, -2.952], [2.087, 0.0, -2.952], [2.087, 4.174, -2.952], [2.087, 8.349, -2.952], [0.0, 8.349, -1.476], [0.0, 12.524, -1.476], [0.0, 4.174, -1.476], [4.174, 8.349, -1.476], [4.174, 12.524, -1.476], [4.174, 4.174, -1.476], [0.0, 10.436, 0.0], [0.0, 2.087, 0.0], [0.0, 6.262, 0.0], [4.174, 10.436, 0.0], [4.174, 2.087, 0.0], [4.174, 6.262, 0.0], [2.087, 6.262, 1.476], [2.087, 10.436, 1.476], [2.087, 2.087, 1.476], [6.262, 6.262, 1.476], [6.262, 10.436, 1.476], [6.262, 2.087, 1.476], [2.087, 8.349, 2.952], [2.087, 0.0, 2.952], [2.087, 4.174, 2.952], [6.262, 8.349, 2.952], [6.262, 0.0, 2.952], [6.262, 4.174, 2.952], [4.174, 4.174, 4.428], [4.174, 8.349, 4.428], [4.174, 12.524, 4.428], [0.0, 4.174, 4.428], [0.0, 8.349, 4.428], [0.0, 0.0, 4.428], [4.173, 6.277, 5.883], [4.197, 10.437, 5.926], [4.173, 2.079, 5.911], [-0.002, 6.277, 5.883], [-0.025, 10.437, 5.926], [-0.002, 2.079, 5.911], [6.26, 2.002, 7.393], [6.26, 6.359, 7.342], [6.26, 10.446, 7.47], [2.085, 2.127, 7.394], [2.086, 6.3, 7.344], [2.086, 10.421, 7.375], [6.258, 4.203, 8.682], [2.084, 12.528, 8.818], [2.085, 8.338, 8.864], [2.084, 4.255, 8.835], [6.26, 8.352, 8.956], [6.259, 12.514, 9.022], [8.248, 4.256, 10.21], [4.268, 4.257, 10.21], [4.128, 8.336, 10.419], [0.042, 8.336, 10.419], [4.065, 12.524, 10.423], [0.102, 12.523, 10.424], [3.946, 2.248, 11.713], [0.218, 2.246, 11.714], [8.357, 6.218, 11.906], [0.257, 10.417, 11.937], [3.912, 10.417, 11.938], [4.155, 6.217, 11.907], [2.081, 5.218, 12.398], [6.256, 2.279, 12.7], [2.084, 9.609, 13.129], [6.253, 10.632, 13.187], [2.081, 2.882, 13.114], [8.363, 9.063, 14.05], [4.15, 9.059, 14.053], [0.053, 2.877, 14.184], [4.11, 2.879, 14.184], [7.508, 6.434, 14.234], [5.002, 6.424, 14.236], [4.872, 0.187, 14.408], [7.628, 0.183, 14.411], [2.08, 7.517, 14.708], [2.083, 1.094, 14.763], [2.079, 4.551, 14.928], [2.084, 10.832, 15.065], [6.257, 9.001, 14.98], [6.256, 2.618, 15.018], [0.754, 6.121, 16.262], [3.409, 6.121, 16.261], [0.78, 12.349, 16.407], [3.383, 12.348, 16.414], [4.956, 4.42, 16.137], [7.583, 10.648, 16.226], [4.935, 10.654, 16.222], [7.552, 4.425, 16.133], [7.624, 7.815, 16.523], [4.882, 7.821, 16.519], [4.905, 1.508, 16.636], [7.614, 1.516, 16.632], [2.079, 10.873, 17.783], [2.083, 4.597, 17.613], [2.082, 1.479, 17.629], [2.082, 7.732, 17.555], [6.256, 3.094, 17.716], [6.255, 9.29, 17.735], [4.176, 3.135, 18.626], [4.168, 9.34, 18.63], [4.146, 12.356, 18.65], [4.138, 6.119, 18.585], [8.337, 3.143, 18.621], [8.342, 9.33, 18.634], [8.362, 12.356, 18.638], [8.391, 6.122, 18.596], [2.081, 3.042, 19.449], [2.082, 9.219, 19.476], [6.254, 10.829, 19.536], [6.257, 4.61, 19.534], [6.255, 1.463, 19.504], [6.256, 7.722, 19.538], [7.556, 12.404, 20.836], [7.558, 6.153, 20.862], [3.394, 1.54, 20.811], [3.398, 7.787, 20.85], [0.759, 1.556, 20.804], [0.771, 7.786, 20.873], [3.379, 10.751, 20.895], [3.37, 4.539, 20.864], [4.96, 12.402, 20.854], [4.96, 6.153, 20.856], [0.774, 10.735, 20.88], [0.78, 4.521, 20.888], [6.264, 10.783, 22.171], [6.267, 4.563, 22.182], [6.271, 1.488, 22.147], [6.268, 7.758, 22.189], [2.083, 3.022, 22.177], [2.086, 9.253, 22.225], [8.379, 2.97, 23.162], [8.364, 9.333, 23.195], [8.297, 12.396, 23.055], [8.274, 6.159, 23.153], [4.179, 3.035, 23.063], [4.173, 9.254, 23.15], [4.267, 12.381, 23.108], [4.227, 6.18, 23.142], [6.273, 3.009, 23.986], [6.262, 9.279, 24.05], [2.127, 10.813, 24.016], [2.089, 4.617, 23.948], [2.127, 1.378, 23.865], [2.071, 7.69, 24.018]]}}, {"contact_face": "(100)", "contact_strains_percent": [6.8, 3.1], "area_angstrom2": 87.1, "formula": "Co21Ga56In40P45", "electron_barrier_eV": 0.23, "hole_barrier_eV": 1.11, "interface_energy_J_per_m2": 0.83, "k_mesh": [4, 4, 1], "largest_force_eV_per_angstrom": 0.108, "relaxation_settled": true, "thickest_mixed_layer_angstrom": 0.0, "contact_atoms": 77, "contact_atoms_over_3.6_angstrom_from_the_semiconductors": 51, "structure_from_the_learned_potential": {"lattice_angstrom": [[4.174, 8.349, 0.0], [-8.349, 4.174, 0.0], [-0.203, 2.302, 39.217]], "species": ["Ga", "Ga", "Ga", "Co", "Co", "Ga", "Ga", "Ga", "Ga", "Ga", "Co", "Co", "Ga", "Ga", "Ga", "Ga", "Ga", "Ga", "Ga", "Co", "Co", "Ga", "P", "P", "P", "P", "P", "In", "In", "In", "In", "In", "P", "P", "P", "P", "P", "In", "In", "In", "In", "In", "P", "P", "P", "P", "P", "In", "In", "In", "In", "In", "P", "P", "P", "P", "P", "In", "In", "In", "In", "In", "P", "P", "P", "P", "P", "In", "In", "In", "In", "In", "P", "P", "P", "P", "P", "In", "In", "In", "In", "In", "P", "P", "P", "P", "P", "In", "In", "In", "In", "In", "P", "P", "P", "P", "P", "In", "In", "In", "In", "In", "P", "P", "P", "P", "P", "Ga", "Co", "Ga", "Ga", "Ga", "Co", "Co", "Ga", "Ga", "Co", "Ga", "Co", "Ga", "Ga", "Ga", "Ga", "Ga", "Co", "Ga", "Ga", "Ga", "Co", "Ga", "Co", "Co", "Ga", "Ga", "Ga", "Ga", "Ga", "Ga", "Ga", "Ga", "Ga", "Ga", "Ga", "Ga", "Co", "Co", "Co", "Co", "Ga", "Ga", "Ga", "Ga", "Ga", "Ga", "Ga", "Ga", "Ga", "Ga", "Ga", "Ga", "Co", "Co"], "cartesian_positions_angstrom": [[-1.4, 6.693, -16.2], [-0.266, 3.434, -16.011], [-2.358, 9.931, -16.002], [-6.195, 6.756, -16.048], [0.145, 8.942, -16.009], [-7.638, 4.617, -15.958], [-4.04, 7.568, -15.431], [-3.019, 4.312, -15.203], [3.12, 6.373, -15.134], [-1.98, 1.346, -15.054], [-1.955, 8.212, -14.546], [0.224, 1.937, -14.164], [0.471, 7.361, -14.155], [-5.636, 5.32, -14.093], [1.718, 3.998, -14.059], [-0.53, 9.905, -13.779], [-2.011, 6.203, -13.416], [3.629, 8.17, -13.098], [-1.198, 3.653, -13.059], [2.13, 6.143, -13.054], [-3.646, 4.471, -13.038], [-3.616, 8.459, -12.875], [0.092, 5.606, -12.123], [-0.043, 1.813, -11.877], [-4.132, 6.293, -11.837], [-4.164, 2.679, -11.841], [-4.165, 10.43, -11.764], [-6.277, 6.264, -10.381], [-2.167, 2.032, -10.374], [2.05, 6.176, -10.314], [-1.994, 10.554, -10.316], [-1.954, 6.247, -10.318], [-2.032, 8.393, -8.91], [2.035, 8.302, -8.894], [-2.061, 4.135, -8.87], [-6.276, 8.302, -8.844], [-6.276, 4.238, -8.81], [-0.004, 8.357, -7.359], [-4.155, 4.194, -7.379], [-4.148, 8.35, -7.419], [-0.041, -0.006, -7.39], [-0.006, 4.152, -7.36], [-4.17, 2.099, -5.91], [-4.163, 6.279, -5.918], [-4.175, 10.425, -5.927], [-0.009, 2.067, -5.902], [-0.002, 6.256, -5.91], [2.087, 6.262, -4.428], [-2.087, 2.087, -4.428], [-2.087, 6.262, -4.428], [-2.087, 10.436, -4.428], [-6.262, 6.262, -4.428], [2.087, 8.349, -2.952], [-2.087, 4.174, -2.952], [-2.087, 8.349, -2.952], [-6.262, 4.174, -2.952], [2.087, 4.174, -2.952], [-4.174, 8.349, -1.476], [0.0, 0.0, -1.476], [0.0, 4.174, -1.476], [0.0, 8.349, -1.476], [-4.174, 4.174, -1.476], [-4.174, 10.436, 0.0], [0.0, 2.087, 0.0], [0.0, 6.262, 0.0], [-4.174, 2.087, 0.0], [-4.174, 6.262, 0.0], [-2.087, 6.262, 1.476], [-2.087, 10.436, 1.476], [-6.262, 6.262, 1.476], [2.087, 6.262, 1.476], [-2.087, 2.087, 1.476], [-2.087, 8.349, 2.952], [-6.262, 4.174, 2.952], [2.087, 4.174, 2.952], [2.087, 8.349, 2.952], [-2.087, 4.174, 2.952], [0.0, 4.174, 4.428], [0.0, 8.349, 4.428], [-4.174, 4.174, 4.428], [-4.174, 8.349, 4.428], [0.0, 0.0, 4.428], [0.021, 6.258, 5.921], [-4.186, 2.088, 5.914], [-4.178, 6.251, 5.898], [-4.171, 10.445, 5.915], [-0.008, 2.088, 5.91], [-6.264, 6.275, 7.37], [2.108, 6.275, 7.406], [-2.101, 2.083, 7.374], [-2.09, 6.211, 7.357], [-2.094, 10.465, 7.399], [-2.162, 8.306, 8.784], [-6.224, 8.348, 8.865], [-6.241, 4.224, 8.879], [-2.06, 4.138, 8.89], [2.072, 8.38, 8.898], [-0.105, 8.317, 10.25], [0.051, 4.164, 10.323], [0.007, 0.054, 10.37], [-4.132, 4.212, 10.381], [-4.159, 8.317, 10.394], [-0.563, 10.425, 11.698], [-4.098, 10.451, 11.839], [-0.108, 6.269, 11.914], [0.64, 2.128, 12.028], [-3.672, 6.273, 12.058], [2.09, 6.644, 12.879], [0.291, 4.289, 13.01], [1.138, 9.743, 13.019], [-5.776, 4.731, 13.042], [-5.823, 7.689, 13.13], [-2.284, 10.751, 13.122], [-1.821, 6.518, 13.197], [-2.683, 8.566, 14.013], [-0.638, 2.127, 14.108], [-4.283, 6.354, 14.228], [-3.916, 11.844, 14.323], [2.118, 8.407, 14.478], [-1.61, 4.688, 14.559], [-0.136, 7.571, 14.651], [-1.149, 10.866, 15.103], [1.134, 4.711, 15.129], [-6.288, 5.773, 15.462], [-2.215, 6.956, 15.947], [-4.564, 7.95, 16.009], [-3.709, 4.77, 15.979], [-2.654, 1.571, 16.115], [-0.085, 0.834, 16.14], [2.509, 6.969, 16.202], [2.032, 4.928, 17.26], [-4.34, 2.798, 17.216], [0.454, 2.852, 17.224], [-1.563, 8.962, 17.149], [-0.48, 5.785, 17.151], [-6.796, 3.655, 17.262], [-2.18, 3.567, 18.086], [-4.21, 9.796, 18.14], [3.132, 8.829, 18.204], [-3.18, 6.622, 18.052], [1.442, 6.442, 19.027], [-4.803, 4.322, 19.001], [-5.876, 7.594, 19.03], [0.342, 9.659, 19.025], [-0.042, 4.292, 19.02], [-2.12, 10.485, 19.06], [-4.201, 6.331, 20.146], [2.044, 8.453, 20.207], [-1.717, 5.504, 20.155], [-3.807, 11.74, 20.268], [-0.626, 2.293, 20.231], [-2.715, 8.452, 20.169], [0.951, 4.576, 21.102], [-1.057, 10.903, 21.113], [-6.344, 5.615, 21.062], [-0.062, 7.734, 21.114], [-4.722, 7.791, 21.977], [-2.576, 1.659, 22.014], [2.51, 6.927, 21.975], [-3.677, 4.847, 21.985], [-0.142, 0.8, 22.043], [-2.162, 6.944, 21.959]]}, "structure_relaxed_in_r2scan": {"lattice_angstrom": [[4.174, 8.349, 0.0], [-8.349, 4.174, 0.0], [-0.216, 2.297, 39.239]], "species": ["Ga", "Ga", "Ga", "Co", "Co", "Ga", "Ga", "Ga", "Ga", "Ga", "Co", "Co", "Ga", "Ga", "Ga", "Ga", "Ga", "Ga", "Ga", "Co", "Co", "Ga", "P", "P", "P", "P", "P", "In", "In", "In", "In", "In", "P", "P", "P", "P", "P", "In", "In", "In", "In", "In", "P", "P", "P", "P", "P", "In", "In", "In", "In", "In", "P", "P", "P", "P", "P", "In", "In", "In", "In", "In", "P", "P", "P", "P", "P", "In", "In", "In", "In", "In", "P", "P", "P", "P", "P", "In", "In", "In", "In", "In", "P", "P", "P", "P", "P", "In", "In", "In", "In", "In", "P", "P", "P", "P", "P", "In", "In", "In", "In", "In", "P", "P", "P", "P", "P", "Ga", "Co", "Ga", "Ga", "Ga", "Co", "Co", "Ga", "Ga", "Co", "Ga", "Co", "Ga", "Ga", "Ga", "Ga", "Ga", "Co", "Ga", "Ga", "Ga", "Co", "Ga", "Co", "Co", "Ga", "Ga", "Ga", "Ga", "Ga", "Ga", "Ga", "Ga", "Ga", "Ga", "Ga", "Ga", "Co", "Co", "Co", "Co", "Ga", "Ga", "Ga", "Ga", "Ga", "Ga", "Ga", "Ga", "Ga", "Ga", "Ga", "Ga", "Co", "Co"], "cartesian_positions_angstrom": [[-1.421, 6.706, -16.221], [-0.243, 3.466, -15.969], [-2.299, 9.926, -16.007], [-6.179, 6.761, -16.044], [0.146, 8.956, -16.003], [-7.655, 4.652, -15.943], [-4.027, 7.585, -15.459], [-3.069, 4.324, -15.172], [3.115, 6.34, -15.117], [-2.007, 1.391, -15.03], [-1.949, 8.185, -14.552], [0.192, 1.948, -14.144], [0.519, 7.373, -14.22], [-5.595, 5.296, -14.122], [1.777, 3.977, -14.028], [-0.552, 9.79, -13.712], [-1.988, 6.224, -13.383], [3.563, 8.179, -13.085], [-1.22, 3.637, -13.02], [2.082, 6.17, -13.036], [-3.591, 4.51, -12.982], [-3.557, 8.451, -12.854], [0.066, 5.602, -12.101], [-0.038, 1.793, -11.864], [-4.189, 6.317, -11.844], [-4.151, 2.67, -11.865], [-4.129, 10.429, -11.795], [-6.286, 6.275, -10.36], [-2.173, 2.014, -10.381], [2.078, 6.204, -10.345], [-1.99, 10.573, -10.322], [-1.957, 6.204, -10.334], [-2.036, 8.38, -8.941], [2.044, 8.299, -8.883], [-2.078, 4.115, -8.863], [-6.279, 8.334, -8.85], [-6.277, 4.243, -8.799], [-0.017, 8.349, -7.373], [-4.159, 4.19, -7.372], [-4.138, 8.349, -7.438], [-0.037, -0.009, -7.381], [-0.011, 4.162, -7.368], [-4.174, 2.092, -5.904], [-4.164, 6.284, -5.912], [-4.174, 10.42, -5.919], [-0.009, 2.076, -5.898], [-0.004, 6.258, -5.902], [2.087, 6.262, -4.428], [-2.087, 2.087, -4.428], [-2.087, 6.262, -4.428], [-2.087, 10.436, -4.428], [-6.262, 6.262, -4.428], [2.087, 8.349, -2.952], [-2.087, 4.174, -2.952], [-2.087, 8.349, -2.952], [-6.262, 4.174, -2.952], [2.087, 4.174, -2.952], [-4.174, 8.349, -1.476], [0.0, 0.0, -1.476], [0.0, 4.174, -1.476], [0.0, 8.349, -1.476], [-4.174, 4.174, -1.476], [-4.174, 10.436, 0.0], [0.0, 2.087, 0.0], [0.0, 6.262, 0.0], [-4.174, 2.087, 0.0], [-4.174, 6.262, 0.0], [-2.087, 6.262, 1.476], [-2.087, 10.436, 1.476], [-6.262, 6.262, 1.476], [2.087, 6.262, 1.476], [-2.087, 2.087, 1.476], [-2.087, 8.349, 2.952], [-6.262, 4.174, 2.952], [2.087, 4.174, 2.952], [2.087, 8.349, 2.952], [-2.087, 4.174, 2.952], [0.0, 4.174, 4.428], [0.0, 8.349, 4.428], [-4.174, 4.174, 4.428], [-4.174, 8.349, 4.428], [0.0, 0.0, 4.428], [0.024, 6.259, 5.911], [-4.19, 2.089, 5.904], [-4.19, 6.252, 5.888], [-4.182, 10.445, 5.907], [-0.014, 2.089, 5.901], [-6.274, 6.28, 7.375], [2.105, 6.277, 7.426], [-2.106, 2.074, 7.378], [-2.091, 6.211, 7.338], [-2.1, 10.469, 7.396], [-2.185, 8.302, 8.76], [-6.251, 8.344, 8.883], [-6.239, 4.222, 8.867], [-2.068, 4.15, 8.877], [2.062, 8.384, 8.909], [-0.146, 8.302, 10.241], [0.013, 4.193, 10.347], [0.02, 0.063, 10.365], [-4.134, 4.21, 10.374], [-4.158, 8.312, 10.39], [-0.564, 10.428, 11.673], [-4.096, 10.451, 11.815], [-0.084, 6.284, 11.915], [0.667, 2.109, 12.023], [-3.649, 6.268, 12.047], [2.088, 6.688, 12.812], [0.254, 4.201, 13.01], [1.149, 9.704, 12.954], [-5.755, 4.712, 13.033], [-5.832, 7.713, 13.159], [-2.283, 10.743, 13.114], [-1.823, 6.56, 13.183], [-2.695, 8.576, 14.03], [-0.639, 2.094, 14.083], [-4.277, 6.347, 14.208], [-3.899, 11.855, 14.316], [2.119, 8.407, 14.46], [-1.636, 4.694, 14.487], [-0.128, 7.575, 14.673], [-1.152, 10.846, 15.092], [1.166, 4.803, 15.074], [-6.297, 5.748, 15.447], [-2.207, 6.947, 15.946], [-4.572, 7.949, 15.984], [-3.703, 4.764, 15.972], [-2.637, 1.547, 16.128], [-0.092, 0.83, 16.148], [2.516, 7.02, 16.23], [2.068, 4.946, 17.227], [-4.323, 2.789, 17.21], [0.449, 2.888, 17.197], [-1.56, 8.956, 17.157], [-0.48, 5.78, 17.155], [-6.8, 3.62, 17.251], [-2.167, 3.565, 18.097], [-4.184, 9.764, 18.156], [3.196, 8.892, 18.247], [-3.173, 6.606, 18.043], [1.457, 6.443, 19.021], [-4.792, 4.313, 19.01], [-5.884, 7.615, 19.034], [0.342, 9.638, 19.026], [-0.029, 4.291, 19.039], [-2.118, 10.5, 19.1], [-4.209, 6.334, 20.141], [2.045, 8.452, 20.213], [-1.713, 5.501, 20.18], [-3.828, 11.72, 20.31], [-0.629, 2.308, 20.28], [-2.714, 8.44, 20.185], [0.967, 4.591, 21.119], [-0.998, 10.912, 21.122], [-6.352, 5.62, 21.068], [-0.054, 7.72, 21.127], [-4.725, 7.782, 21.992], [-2.568, 1.644, 22.052], [2.501, 6.933, 21.997], [-3.695, 4.864, 22.0], [-0.111, 0.803, 22.113], [-2.151, 6.935, 22.01]]}}], "notes_on_the_results": {"notes": ["in cells 1, 2 and 3 the two interfaces together are rich in the semiconductor's anions, as the search could choose among a face's endings and add atoms; a real contact with fewer to draw on could have another barrier", "the chemical potentials given are in the middle of the range that the two crystals allow; the search could add or remove atoms at those, as if from a reservoir, and the interface energy includes what that gained; had the two crystals been their only source, with pure elements left over, the same cells would give about 1.1 J/m², or less if those elements reacted in turn", "at electron barriers under 0.09 eV the Fermi level is inside r²SCAN's own conduction band, whose electrons may hold the barrier up"]}, "run_times": ["structure search with the learned potential PET-MAD, 4 runs (160 to 218 atoms): 721 to 1,450 s each on 16 vCPUs (AMD EPYC).", "r²SCAN relaxation in our DFT code, 2 runs (160 to 162 atoms): 183 to 480 s each on 16 vCPUs (AMD EPYC, Intel Xeon).", "r²SCAN single point in our DFT code (160 atoms): 311 s on 60 vCPUs (AMD EPYC).", "r²SCAN relaxation in our DFT code (218 atoms): 208 s on 60 vCPUs (AMD EPYC).", "r²SCAN single point in our DFT code, 2 runs (162 to 218 atoms): 160 to 438 s each on 60 vCPUs (AMD EPYC)."]}